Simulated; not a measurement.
{"what": "Modifying a surface, as before an etch: added Br, on bare Ag(100)", "coverage": "8 Br atoms in the cell, which is 6.0 per nm², or 1/2 for each (1×1) cell of the unreconstructed face", "series": "The coverage changes, through 1, 4, 8, 12, 16 and 24 in the cell.", "method": "Plane-wave PAW DFT in our DFT code, with a smooth cutoff centred on 570 eV, a Γ-centred 3×3 mesh, a dipole correction, and Gaussian smearing of 0.2 eV, extrapolated to zero. Slabs and gases were relaxed in r²SCAN+rVV10. RPBE and rev-vdW-DF2 are single points on the r²SCAN+rVV10 structures and lattice, and of those only rev-vdW-DF2 has dispersion. The cell keeps the untreated lattice, so a modified layer can be strained. Energies have no zero-point, thermal or spin–orbit terms, and none is a barrier. Each slab's energy had a search for lower electronic states, spin-polarised ones included. Each gas is the lowest of a few shapes, in each functional's own lowest spin, which needn't be the measured ground state.", "starting_surface": "Ag₈₀, over 132.9 Å². The slab was cut from the bulk crystal, with 5 atomic layers. The lowest 2 are held at the bulk's places.", "search": "Basin hopping with short anneals, on the learned potentials PET-MAD-XS and PET-MAD-S (1.6), which have no spin, tried 20,492 structures, with the added atoms on the surface, in its bonds and beneath it. The lowest structures with other added elements were also tried here, first on a learned potential. The surface's own atoms could move, but none was added or lost. A structure didn't count if a molecule had come off, if two like added atoms had bonded, if one lay among the held atoms, or if it stood over 6 Å above the starting top. DFT calculated 16 of them and relaxed 2, with PET-MAD-S choosing the optimiser's steps. DFT ranked them without spin, apart from the few that had a search for lower states. The lowest in this cell needn't be the real surface's form, nor one that it can reach.", "known_errors": "This kind's check against measurements passed for structures, and missed for energies and levels. In r²SCAN+rVV10, 25 bond lengths of adatoms on metals, Si and Ge were off by a mean 1.3% (0.03 Å), and the commonest site was right in all 30 layers, though for I on Ni(100) the lowest structure was a rebuilt one, and not the measured overlayer. It overbound H, O, Cl and I on metals by a mean 12% of the bond to the free atom (0.41 eV in 14 cases, against a mark of 8%), and by 28% in the four with a halogen. On those 14, rev-vdW-DF2 erred by 12% and RPBE by 5%. They take the lowest calculated coverage, which can be below the measured one. In r²SCAN+rVV10, eight changes of a work function, ionisation energy or electron affinity were off by a mean 38% (0.51 eV, against a mark of 25%), and 11 of 12 measured signs were right. The largest error was 87% (2.6 eV), for O on diamond, where the search found a rebuilt layer that the real surface needn't have. Against nine measured enthalpies of reactions among main-group gases, the bare electronic energies were off by a mean 2% (0.16 eV) in r²SCAN+rVV10, 8% in RPBE, 5% in rev-vdW-DF2 and 2% in HSE06. Against four of tungsten's fluorides, which also lack spin–orbit coupling, r²SCAN+rVV10 overbound by a mean 7% (0.9 eV). Removal energies haven't been checked against measurements, and aren't etch rates. They can jump by several eV between coverages, with how well the hole heals. Of about 1,600 whose remaining atoms another calculation also reached, a fifth were over 10% lower with the rest in its lowest known form. RPBE's removal energies can be far below the others'. In one test each on Si, TiN and HfO₂, relaxing the slabs in RPBE at its own volume raised them by 1, 5 and 19% (up to 0.65 eV), which closed under a fifth of that difference. A second search, twice as hard and from another seed, ended over 0.05 eV a cell above or below the first in 3 of 78 plain overlayers, and in 33 of 76 rebuilt layers. Those 33 differed by a median 3% of the mean reaction energy (0.04 eV), and four by over 10%. On the same structures and one k-point, VASP differed from our DFT code by a mean 0.7% in both 173 reaction energies (0.01 eV) and 100 removal energies (0.03 eV).", "lowest_structure_in_r²SCAN+rVV10": "The added atoms lie on the surface, and break none of its back bonds.", "reaction_energies_eV (negative is downhill)": [{"reaction": "1/2 Br₂(g) → Br(surface)", "mean_from_the_starting_surface": {"r²SCAN+rVV10": -2.04, "RPBE": -1.19, "rev-vdW-DF2": -1.69}, "methods_on_its_sign": "they agree", "mean_from_4_to_8_in_the_cell": {"r²SCAN+rVV10": -1.97, "RPBE": -1.08, "rev-vdW-DF2": -1.64}}, {"reaction": "Br(g) → Br(surface)", "mean_from_the_starting_surface": {"r²SCAN+rVV10": -3.21, "RPBE": -2.31, "rev-vdW-DF2": -2.93}, "methods_on_its_sign": "they agree"}, {"reaction": "HBr(g) → Br(surface) + 1/2 H₂(g)", "mean_from_the_starting_surface": {"r²SCAN+rVV10": -1.52, "RPBE": -0.71, "rev-vdW-DF2": -1.25}, "methods_on_its_sign": "they agree"}], "taking_off_an_atom": {"about": "The energy to take one atom of the surface into the gas, alone or with ligands from within 5 Å. PET-MAD-S ranked up to 12 unlike atoms that have enough within that reach, mostly with only their own and the nearest others, and DFT relaxed what the easiest of those left behind. That had no further search, so each value is an upper bound on its reaction's energy in this cell. A lone atom was taken from a modified site. Bonds and moves are net changes, since a like atom can drop into the hole. Only these products were tried.", "from_this_surface": [{"leaves_as": "Ag(g)", "its_unpaired_electrons_in_r²SCAN+rVV10": 1, "energy_eV": {"r²SCAN+rVV10": 3.61, "RPBE": 2.15, "rev-vdW-DF2": 3.13}, "methods_on_the_sign": "they agree", "bonds_cut": {"Ag–Ag": 8, "Ag–Br": 2}, "atoms_tried": 1, "largest_move_of_the_rest_Å": 0.22}, {"leaves_as": "AgBr(g)", "its_unpaired_electrons_in_r²SCAN+rVV10": 0, "energy_eV": {"r²SCAN+rVV10": 3.6, "RPBE": 1.49, "rev-vdW-DF2": 3.01}, "methods_on_the_sign": "they agree", "bonds_cut": {"Ag–Br": 4, "Ag–Ag": 8}, "its_ligands": "It had 1 of its 1 ligand already.", "atoms_tried": 1, "largest_move_of_the_rest_Å": 0.37}], "from_the_starting_surface": [{"leaves_as": "Ag(g)", "its_unpaired_electrons_in_r²SCAN+rVV10": 1, "energy_eV": {"r²SCAN+rVV10": 3.69, "RPBE": 2.36, "rev-vdW-DF2": 3.23}, "methods_on_the_sign": "they agree", "bonds_cut": {"Ag–Ag": 8}, "atoms_tried": 1, "largest_move_of_the_rest_Å": 0.04}]}, "the_modified_layer": {"about": "All in r²SCAN+rVV10, as means over each group. For the surface's own atoms, two numbers are the values before and after the modification. Bonds are judged by distance. A back bond joins two of the starting surface's atoms, other than H and terminal groups, and counts as broken once it's 25% longer or another atom has gone into it. ICOHP (more negative for a stronger covalent bond, and not a bond energy) and the bond order ICOBI come from our DFT code's own, still provisional projection, and compare only between bonds of the same elements. Bader's charges are left out where their basins are in doubt. Löwdin's depend on the projection, and show only trends.", "added_atoms": [{"atoms": "8 Br, bonded to 4 Ag", "height_over_those_Å": 1.91, "Bader_charge_e": -0.42, "Löwdin_charge_e": -0.46, "Br–Ag": {"length_Å": 2.796, "ICOHP_eV": -0.76, "ICOBI": 0.14}}], "lowest_and_highest_added_atom_over_the_starting_top_Å": [1.95, 1.95], "mean_distance_to_the_nearest_like_added_atom_Å": {"Br": 4.08}, "the_surface's_atoms": [{"atoms": "16 Ag, bonded to 2 Br of the added atoms", "rise_Å": 0.03, "Bader_charge_e": [-0.02, 0.2], "change_of_Löwdin_charge_e": 0.26, "back_bonds_an_atom": {"before": 8.0, "kept": 8.0}, "kept_back_bonds": {"to": "Ag", "length_Å": [2.87, 2.883], "ICOHP_eV": [-0.65, -0.59], "ICOBI": [0.105, 0.091]}}], "broken_back_bonds_in_the_cell": 0}, "levels_eV": {"work_function_before_and_after": {"r²SCAN+rVV10": [4.28, 5.64], "RPBE": [4.05, 5.36], "rev-vdW-DF2": [4.53, 5.68]}, "its_change": {"r²SCAN+rVV10": 1.37, "RPBE": 1.31, "rev-vdW-DF2": 1.15}}, "other_structures": {"others_that_r²SCAN+rVV10_relaxed_to_within_0.01_to_0.2_eV_a_cell": 0, "some_with_other_sites_or_bonds (which needn't be the next lowest)": [{"r²SCAN+rVV10_energy_above_this_one_eV_a_cell": 0.82, "added_atoms": "6 Br bonded to 4 Ag; 2 Br bonded to 5 Ag. Broken bonds of the surface's own: 6. New ones: 1."}]}, "structure": {"about": "Relaxed in r²SCAN+rVV10, in Cartesian Å, and without its 48 deepest atoms.", "cell": [[11.53, 0.0, 0.0], [0.0, 11.53, 0.0], [0.0, 0.0, 28.0]], "added": ["Br 2.88 8.65 12.07", "Br 2.88 2.88 12.07", "Br 5.77 5.76 12.07", "Br 8.65 8.65 12.07", "Br 8.65 2.88 12.07", "Br 0.00 5.76 12.07", "Br 0.00 11.53 12.07", "Br 5.77 11.53 12.07"], "others": ["Ag 4.32 4.32 10.16", "Ag 4.33 7.21 10.16", "Ag 7.21 1.44 10.16", "Ag 10.09 1.44 10.16", "Ag 1.44 7.21 10.16", "Ag 7.21 7.21 10.16", "Ag 10.09 4.33 10.16", "Ag 10.09 10.09 10.16", "Ag 1.44 1.44 10.16", "Ag 1.44 4.32 10.16", "Ag 4.32 10.09 10.16", "Ag 7.21 10.09 10.16", "Ag 1.44 10.09 10.16", "Ag 4.33 1.44 10.16", "Ag 7.21 4.32 10.16", "Ag 10.09 7.21 10.16", "Ag 5.77 5.76 8.13", "Ag 2.88 2.88 8.13", "Ag 5.77 11.53 8.13", "Ag 8.65 2.88 8.13", "Ag 0.00 0.00 8.13", "Ag 8.65 8.65 8.13", "Ag 0.00 5.77 8.13", "Ag 2.88 8.65 8.13", "Ag 8.65 0.00 8.12", "Ag 2.88 5.76 8.12", "Ag 5.77 8.65 8.12", "Ag 5.77 2.88 8.12", "Ag 0.00 2.88 8.12", "Ag 8.65 5.77 8.12", "Ag 0.00 8.65 8.12", "Ag 2.88 11.53 8.12"]}, "run_times": ["r²SCAN+rVV10 relaxation of the starting surface in our DFT code, with other functionals' single points (80 atoms): 1,541 s on 16 vCPUs (AMD EPYC).", "r²SCAN+rVV10 relaxations of a gas in our DFT code, with other functionals' single points, 6 runs (1 to 2 atoms): 29 to 625 s each on 8 vCPUs (AMD EPYC).", "relaxations with the treatment undone, on the learned potential PET-MAD-S (1.6): 38 s on 32 vCPUs (Intel Xeon).", "r²SCAN+rVV10 relaxations of the surfaces that products leave behind, in our DFT code, with other functionals' single points, 2 runs (79 to 87 atoms): 731 to 2,951 s each on 32 vCPUs (AMD EPYC).", "basin hopping on the learned potentials PET-MAD-XS and PET-MAD-S (1.6), 2 runs (88 atoms): 1,111 to 1,392 s each on 16 vCPUs (AMD EPYC, Intel Xeon).", "r²SCAN+rVV10 relaxations of a coverage's candidates in our DFT code, with other functionals' single points (88 atoms): 3,216 s on 32 vCPUs (AMD EPYC).", "relaxations with a learned potential, and not DFT, 3 runs (88 atoms): 1 s each on one shared H100."]}